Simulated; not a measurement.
{"step": "a step that breaks As4–H243, As5–As6 and O148–Al214 and forms As4–As5, As6–Al180 and O235–H243, which the search gave in place of As–H–As → As–As + H on a nearby anion, in a cell of charge +1", "site": "one of the stack's own As–As bonds", "place": "1.5 Å into the GaAs from interface 2, the lower As-terminated (001) face of GaAs under Al₂O₃", "stack": "Al₂O₃ on As-terminated GaAs(001)", "model": "The clean cell has 242 atoms and is 11.3 × 11.3 Å in the plane. It repeats 19 Å of GaAs and 12 Å of amorphous Al₂O₃, with no vacuum. The cell is a periodic stack of 19 Å of GaAs(001), at its own r²SCAN lattice in the plane, and 12 Å of amorphous Al₂O₃, of about 3.1 g/cm³. The channel's two faces have 12 As–Al and 4 As–H bonds, and 4 As–As between their own atoms. The film has just enough oxygen to close every shell. The learned potentials NEP89 and PET-MAD melted the film and cooled it over about 110 ps, with restraints that kept the faces' chosen bonds, the layers and a small dipole, and kept it from crystallising. It was chosen from several such quenches for a clean gap and a weak field in the channel, in r²SCAN. r²SCAN made and undid 24 defects in it, to let it settle, and relaxed its atoms and its period. A real interface has many local structures, and this is only one model. Its faces' As was allowed to bond to the film's metal but not to O, which sets a large dipole. Eight As atoms there are threefold. In HSE06 the film's bands, and probably its defects' levels with them, lie 1.0 eV lower against the channel than on a cation-terminated (001) face, and the barrier for electrons is 0.4 eV in place of 1.4. Measured barriers are nearer the latter.", "method": "Plane-wave PAW DFT in our DFT code, with waves that fade out about a cutoff of 510 eV and end at 561, the one k-point (¼, ¼, ¼) and 0.01 eV of Gaussian smearing. A model of springs sketched routes for this step, with its possible partners and the sides from which they meet. PET-MAD and another learned potential followed those, and proposed 4 routes. The meta-GGA r²SCAN took a single point at each one's top, and relaxed the ends of each, with all atoms free in a fixed lattice. It ran a climbing-image nudged elastic band of five inner images on 3 of them, and the one with about the lowest top is given, with a preference for the named bonds and for low ends. The screened hybrid HSE06 then relaxed that route's ends and band again. The values in the double range-separated hybrid HISS are single points on HSE06's structures. A charge's periodic images are removed by this study's own solution of Komsa and Pasquarello's model for layered dielectrics. A band edge is the bulk's in the same functional, lined up by the potential in its layer. Every functional's start, top and end were solved with a search for lower electronic states. This is one step at one site of one model, and another mechanism can be lower. The energies have no vibrations, tunnelling or temperature.", "known_errors": "Against 10 measured activation energies of H₂'s reaction with dangling bonds and of the H's loss, with zero-point terms, HSE06 was 0.35 eV off on average (16% of their size). That missed our marks, but beat predicting no change between like cases. The others' mean misses were: HISS 0.36 eV (17%), r²SCAN 0.39 eV (18%). At the Si and Ge of a channel, its barriers counted from H₂ in the gas were on average 0.33 eV too low (21%), and its energies to free an H atom 0.48 eV too high (18%). Some of the measured barriers count from H₂ dissolved in the oxide, which could move that first error by 0.1 eV (6%) either way. Those are all in Si, SiGe, SiC or SiO₂, and no other material's, passivant's or step's energy was checked. In 162 cases drawn at random, a wider search from another seed found a top over 0.1 eV lower in r²SCAN for 11, by up to 1.05 eV (65% of its barrier). In 124 cases, VASP's r²SCAN barrier on the same structures differed by 0.01 eV on average (0.9%).", "notes": ["The path was begun for the named step, so a more direct one between these ends can be much lower.", "In HSE06 and r²SCAN the step between the relaxed ends differs from its name, as As5–As6 also breaks and As5–H243 is parted at both ends.", "In HSE06 and r²SCAN H243 starts on As4 alone, and not midway in a bond.", "In HSE06 and r²SCAN the program warned that an end may lie above its minimum, which would make the barrier from it too low.", "In HSE06 the path passes a well of at least 0.33 eV, so it is more than one step, and only one of its tops was climbed.", "In r²SCAN the path passes a well of at least 0.53 eV, so it is more than one step, and only one of its tops was climbed.", "In r²SCAN another route's end, with the products placed otherwise, lies 0.19 eV under this one's, so the barrier from there is that much higher.", "The two paths differ in whether Al180–O194 changes, so some of the functionals' spread may come from that."], "conventions": "The reaction energy is the end's less the start's. Each is this route's own local minimum, with the reactants or the products side by side, and their lowest form can lie well under it. Atoms keep their numbers in the clean stack, but for added ones and the site's own H, which follow those, and z runs across the layers. Each near atom is given in one periodic image, so a bond may cross the cell's edge. An IAO charge is an atom's charge in our DFT code's intrinsic atomic orbitals. This thin cell's gap is wider than the bulk's, so it can hold a carrier on atoms that it would leave in a thick layer.", "bonds_in_HSE06": {"broken": ["As4–H243", "As5–As6", "O148–Al214"], "formed": ["As4–As5", "As6–Al180", "O235–H243"]}, "barrier_eV": {"HSE06": 2.44, "HISS": 2.78, "r²SCAN": 2.41}, "reverse_barrier_eV": {"HSE06": 0.53, "HISS": 0.62, "r²SCAN": 0.41}, "reaction_energy_eV": {"HSE06": 1.91, "HISS": 2.16, "r²SCAN": 1.99}, "agreement_of_the_functionals": {"spread_of_the_barrier": "0.37 eV, or 15% of HSE06's barrier", "all_give_the_reaction_energy_one_sign": true}, "paths": {"HSE06": {"distance_along_it_angstrom": [0.0, 2.31, 3.91, 5.87, 8.25, 10.24, 11.64], "uncorrected_energy_eV": [0.0, 0.69, 0.7, 0.37, 1.54, 2.45, 1.9], "lengths_angstrom": {"As4–As5": [4.37, 3.43, 2.75, 2.47, 2.41, 2.44, 2.48], "As4–H243": [1.51, 1.59, 1.97, 3.12, 3.14, 2.7, 2.56], "As5–As6": [2.51, 3.79, 4.38, 3.93, 4.47, 4.49, 4.27], "As5–H243": [2.9, 1.95, 1.53, 1.52, 1.5, 1.83, 2.46], "As6–Al180": [3.18, 2.81, 2.69, 2.99, 2.61, 2.59, 2.58], "O148–Al214": [2.11, 2.12, 2.15, 2.33, 2.28, 2.46, 2.53], "O235–H243": [3.38, 3.37, 2.28, 2.55, 2.44, 1.23, 0.99]}}, "r²SCAN": {"distance_along_it_angstrom": [0.0, 1.99, 4.19, 5.79, 8.11, 9.71, 11.17], "uncorrected_energy_eV": [0.0, 0.57, 0.04, 0.5, 1.52, 2.42, 1.99], "lengths_angstrom": {"As4–As5": [4.37, 3.76, 2.59, 2.52, 2.43, 2.46, 2.5], "As4–H243": [1.51, 1.52, 2.43, 3.07, 3.1, 2.7, 2.57], "As5–As6": [2.53, 3.57, 4.56, 3.91, 4.44, 4.46, 4.18], "As5–H243": [2.9, 2.35, 1.49, 1.52, 1.5, 1.85, 2.48], "As6–Al180": [3.15, 2.83, 2.69, 2.97, 2.6, 2.58, 2.48], "O148–Al214": [2.1, 2.1, 2.15, 2.18, 2.25, 2.45, 2.58], "Al180–O194": [1.93, 1.97, 2.0, 1.98, 2.14, 2.17, 2.65], "O235–H243": [3.39, 3.38, 2.2, 2.47, 2.35, 1.23, 0.99]}}}, "hydrogen's_vibrations_in_r²SCAN": {"moving_atoms_with_all_others_held": ["H243"], "harmonic_modes_per_cm": {"start": [594, 629, 2173], "top": ["855i", 1043, 1195], "end": [701, 1056, 3175]}, "zero_point_energy_to_add_eV": {"barrier": {"H": -0.072, "D": -0.051}, "reverse_barrier": {"H": -0.167, "D": -0.118}, "reaction_energy": {"H": 0.095, "D": 0.067}}}, "rates": {"about": "Estimates as (kT/h) exp(−barrier/kT), with any zero-point term above, and with no entropy or tunnelling. They are for atoms that already lie as at that end, so the supply of a reactant isn't in them. A barrier under 0.15 eV has none, nor has a path with no top between its ends, or an end that is held or that lies over a dip. The isotope ratio is from the harmonic partition functions of the modes above. An error of 0.1 eV is a factor of 18 at 125 °C, and of 6 at 400 °C.", "forward at 125 °C": {"log10_per_second": {"HSE06": -17.1, "HISS": -21.4, "r²SCAN": -16.7}, "spread_in_decades": 4.7, "rate_over_that_with_D_for_every_moving_H": 2.2}, "forward at 400 °C": {"log10_per_second": {"HSE06": -4.6, "HISS": -7.1, "r²SCAN": -4.4}, "spread_in_decades": 2.7, "rate_over_that_with_D_for_every_moving_H": 1.7}, "reverse at 125 °C": {"log10_per_second": {"HSE06": 8.3, "HISS": 7.2, "r²SCAN": 9.8}, "spread_in_decades": 2.6, "rate_over_that_with_D_for_every_moving_H": 4.4}, "reverse at 400 °C": {"log10_per_second": {"HSE06": 10.4, "HISS": 9.8, "r²SCAN": 11.3}, "spread_in_decades": 1.5, "rate_over_that_with_D_for_every_moving_H": 2.5}}, "electrons_in_HSE06": {"gap of GaAs, eV": 1.25, "start": {"iao_charges": {"H243": 0.0, "As4": -0.1, "As5": 0.14, "O235": -0.9}}, "top": {"iao_charges": {"H243": 0.23, "As4": -0.12, "As5": 0.02, "O235": -0.79}}, "end": {"iao_charges": {"H243": 0.38, "As4": -0.16, "As5": 0.14, "O235": -0.73}, "localised orbitals over the valence edge of GaAs": [{"eV": 1.57, "spin": "both", "filling": 0.0, "largest_shares": {"As4": 0.12, "As5": 0.1, "Ga13": 0.05, "Ga10": 0.04}}]}}, "ends_in_HSE06": {"start": [{"atom": "H243", "bonds_angstrom": {"As4": 1.509}}, {"atom": "As4", "bonds_angstrom": {"H243": 1.509, "Al224": 2.394, "Ga15": 2.466, "Ga10": 2.488}, "bond_angles_degrees": [97.1, 97.3, 100.4, 113.2, 118.7, 122.1]}, {"atom": "As5", "bonds_angstrom": {"H108": 1.51, "As6": 2.509, "Ga14": 2.534, "Ga13": 2.576}, "bond_angles_degrees": [100.9, 103.3, 109.7, 110.9, 113.8, 116.6]}, {"atom": "O235", "bonds_angstrom": {"Al224": 1.765, "Al209": 1.803, "Al179": 1.865}, "bond_angles_degrees": [99.5, 119.9, 140.4]}], "end": [{"atom": "H243", "bonds_angstrom": {"O235": 0.986}}, {"atom": "As4", "bonds_angstrom": {"Al224": 2.406, "As5": 2.481, "Ga15": 2.515, "Ga10": 2.568}, "bond_angles_degrees": [100.7, 103.9, 106.9, 108.1, 115.7, 119.4]}, {"atom": "As5", "bonds_angstrom": {"H108": 1.533, "As4": 2.481, "Ga14": 2.549, "Ga13": 2.577}, "bond_angles_degrees": [101.2, 101.3, 107.1, 107.6, 112.3, 124.9]}, {"atom": "O235", "bonds_angstrom": {"H243": 0.986, "Al224": 1.902, "Al209": 1.911, "Al179": 2.059}, "bond_angles_degrees": [92.5, 95.6, 97.6, 100.3, 110.8, 149.5]}]}, "near_atoms_in_HSE06_angstrom": {"start": {"H243": [-0.01, -0.83, 1.94], "O235": [-0.39, -0.47, -1.4], "As5": [2.04, 1.21, 1.69], "H108": [1.82, 0.65, 0.3], "Al179": [1.39, -0.13, -1.85], "Al224": [-0.85, -2.04, -0.73], "O130": [0.69, 1.7, -1.54], "Al209": [-1.1, 1.16, -1.75], "As4": [-1.01, -1.93, 1.65], "O198": [1.6, -2.04, -1.26], "O158": [-2.89, 0.66, -1.42], "O116": [-2.63, -2.14, -1.16], "Ga13": [-0.13, 2.24, 2.62], "O200": [1.4, -0.22, -3.56], "Al162": [-3.81, -0.82, -0.95], "O138": [-1.09, 1.28, -3.65], "O148": [-1.82, 2.91, -2.07], "Ga10": [-2.96, -0.89, 2.8], "As18": [-1.45, 0.63, 4.06], "Ga14": [3.0, -0.76, 2.96], "Al171": [0.05, 0.12, -4.51], "Ga15": [0.2, -3.75, 2.79], "O175": [-1.31, -0.98, -4.53], "Al214": [-3.78, 2.14, -1.95], "As6": [3.85, 2.89, 1.24], "As23": [1.49, -2.23, 4.21], "Al180": [4.99, 3.29, -1.7]}, "top, those over 0.1 Å from the start": {"H243": [0.0, 0.0, 0.0], "O235": [-0.39, -0.32, -1.12], "As5": [0.76, -0.1, 1.66], "H108": [1.82, -0.94, 0.89], "Al179": [1.44, -0.01, -1.82], "Al209": [-1.12, 1.29, -1.74], "As4": [-0.87, -1.92, 1.69], "O198": [1.46, -2.02, -1.31], "Ga13": [-0.31, 2.35, 2.75], "O148": [-1.68, 3.0, -2.08], "Ga14": [3.06, -1.0, 3.11], "Ga15": [0.29, -3.79, 2.8], "Al214": [-3.96, 2.09, -1.9], "As6": [3.99, 2.93, 0.95], "As23": [1.5, -2.35, 4.34], "Al180": [4.96, 3.35, -1.41]}, "end, those over 0.1 Å from the start": {"H243": [-0.35, -0.05, -0.19], "O235": [-0.45, -0.31, -1.13], "As5": [0.98, 0.02, 1.88], "H108": [1.48, 0.12, 0.44], "Al179": [1.47, 0.01, -1.8], "Al224": [-0.71, -2.14, -0.69], "Al209": [-1.15, 1.35, -1.78], "As4": [-0.74, -1.76, 1.69], "O198": [1.44, -2.0, -1.27], "O116": [-2.52, -2.11, -1.15], "Ga13": [-0.23, 2.16, 2.65], "O200": [1.3, -0.21, -3.47], "O148": [-1.67, 3.05, -2.11], "As18": [-1.47, 0.61, 4.17], "Ga14": [3.02, -1.0, 3.04], "Ga15": [0.32, -3.74, 2.81], "Al214": [-4.0, 2.08, -1.9], "As6": [3.98, 2.92, 0.96], "As23": [1.54, -2.37, 4.38], "Al180": [4.94, 3.35, -1.4]}}, "other_routes_in_r²SCAN": ["Its top lies 0.01 eV over the given one's, and in it As5–As6 also breaks and As5–H243 doesn't change as named.", "Its top lies 0.15 eV over the given one's, and in it As5–As6 also breaks and As5–H243 doesn't change as named."], "run_times": ["r²SCAN relaxation in our DFT code (242 atoms): 146 s on 16 vCPUs (AMD EPYC).", "r²SCAN single point with a search for lower states in our DFT code, 4 runs (242 to 243 atoms): 100 to 181 s each on 32 vCPUs (AMD EPYC).", "sketches of the reaction's routes from a model of springs: 4 s on 2 vCPUs (AMD EPYC).", "searches for saddles and their ends with a learned potential, and not DFT (243 atoms): 41 s on one shared H100.", "r²SCAN single point in our DFT code, 4 runs (243 atoms): 57 to 100 s each on 16 vCPUs (AMD EPYC, Intel Xeon 6975P-C).", "r²SCAN relaxation of a reaction's end in our DFT code, 7 runs (243 atoms): 145 to 447 s each on 16 vCPUs (AMD EPYC, AMD EPYC 9755, Intel Xeon).", "search of the reaction's routes with the learned potential PET-MAD (243 atoms): 362 s on 16 vCPUs (AMD EPYC).", "r²SCAN elastic band in our DFT code, 3 runs (243 atoms): 793 to 3,585 s each on 32 vCPUs (AMD EPYC, Intel Xeon).", "HSE06 relaxation in our DFT code (242 atoms): 32 s on one H200.", "HSE06 single point with a search for lower states in our DFT code (242 atoms): 48 s on one H200.", "HSE06 relaxation of a reaction's end in our DFT code, 2 runs (243 atoms): 346 to 434 s each on 32 vCPUs (AMD EPYC, Intel Xeon).", "HSE06 elastic band in our DFT code (243 atoms): 185 s on one H100.", "HSE06 single point with a search for lower states in our DFT code, 3 runs (243 atoms): 46 to 48 s each on one H100.", "HISS single point with a search for lower states in our DFT code, 3 runs (243 atoms): 62 to 63 s each on one H100.", "HISS single point with a search for lower states in our DFT code (242 atoms): 74 s on one H200.", "r²SCAN displacements of hydrogen in our DFT code, 3 runs (243 atoms): 211 to 474 s each on 16 vCPUs (AMD EPYC, Intel Xeon)."]}